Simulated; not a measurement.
{"formula": "YAuO2", "space_group": "R-3m", "property": "Seebeck coefficient against doping and temperature", "of": {"carriers": "holes"}, "method": {"name": "Boltzmann equation at a constant relaxation time, on HSE06's bands with spin–orbit coupling, as our own script fitted them to its levels and r²SCAN's", "program": "The DFT code and BoltzTraP2 26.3.1", "known_error": "In our only tests with gaps over 1 eV in r²SCAN, on three oxides and TiCoSb, whose gaps reach 2.2 eV, it fell short of all 14 measured coefficients, typically by a third."}, "notes": ["BoltzTraP2 interpolated the bands from 472 k-points that symmetry leaves distinct, and misses further points near the edges by about 1 meV.", "Each mass is that of one parabolic band with as many holes and the same conductivity or Seebeck coefficient.", "While one sign of carrier conducts, the coefficient depends on how the relaxation time changes with energy, and not on its length. The second set of values has scattering in proportion to the density of states, which in doped crystals missed measurements by more, nearly always falling short, and sometimes had the wrong sign.", "Doping only moves the Fermi level in the static crystal's bands, which is crude at 10²¹ per cm³. Phonon drag and polarons are left out, and whether the crystal can be so doped or so heated isn't calculated.", "The remaining notes are on the crystal's structure and ground state.", "In our tests on compounds of Rh, Ir, Pd, Pt or Au with oxygen or a halogen, the gap in r²SCAN was typically 30 to 50% narrower than HSE06's, which may itself be too wide.", "With spin–orbit coupling a gap in r²SCAN is usually too narrow, so it needn't be nearer the real one than the gap without."], "caution": "Some of these results are doubtful; see the notes after them.", "values": {"net_doping_per_cm3": [1e+18, 1e+19, 1e+20, 1e+21], "seebeck_coefficient_microvolt_per_K": {"300 K": [735, 537, 342, 164], "600 K": [810, 612, 414, 218], "900 K": [838, 640, 441, 242]}, "seebeck_coefficient_with_scattering_by_density_of_states_microvolt_per_K": {"300 K": [652, 455, 265, 134], "600 K": [808, 610, 414, 237], "900 K": [866, 668, 470, 277]}, "seebeck_coefficient_by_axis_microvolt_per_K": {"a": {"300 K": [738, 540, 345, 167], "600 K": [813, 615, 417, 220], "900 K": [840, 641, 443, 243]}, "c": {"300 K": [683, 485, 289, 100], "600 K": [741, 542, 344, 144], "900 K": [769, 571, 372, 172]}}, "conductivity_over_relaxation_time_1e18_per_ohm_m_s": {"300 K": [0.027, 0.27, 2.7, 24], "600 K": [0.023, 0.23, 2.3, 22], "900 K": [0.021, 0.21, 2.1, 21]}, "conductivity_over_relaxation_time_by_axis_1e18_per_ohm_m_s": {"a": {"300 K": [0.038, 0.38, 3.8, 34], "600 K": [0.033, 0.33, 3.3, 32], "900 K": [0.031, 0.31, 3.1, 31]}, "c": {"300 K": [0.005, 0.05, 0.48, 3.3], "600 K": [0.0025, 0.025, 0.25, 2.0], "900 K": [0.0017, 0.017, 0.17, 1.5]}}, "fermi_level_below_the_valence_band_top_eV": {"300 K": [-0.15, -0.09, -0.03, 0.04], "600 K": [-0.37, -0.25, -0.13, 0.0], "900 K": [-0.59, -0.42, -0.24, -0.04]}, "conductivity_mass_in_electron_masses": {"300 K": [1.0, 1.0, 1.1, 1.2], "600 K": [1.2, 1.2, 1.2, 1.3], "900 K": [1.3, 1.3, 1.3, 1.3]}, "seebeck_mass_in_electron_masses": {"300 K": [6.5, 6.5, 6.6, 7.0], "600 K": [5.8, 5.8, 5.8, 5.6], "900 K": [4.8, 4.8, 4.8, 4.6]}, "highest_power_factor_over_relaxation_time_1e10_W_per_m_K2_s": {"300 K": 63, "600 K": 100, "900 K": 120}, "doping_at_that_power_factor_per_cm3": {"300 K": 1e+21, "600 K": 1e+21, "900 K": 1e+21}, "seebeck_coefficient_at_that_power_factor_microvolt_per_K": {"300 K": 164, "600 K": 218, "900 K": 242}, "gap_of_these_bands_eV": 3.33}, "structure": {"cell": {"a": 3.556, "c": 18.08}, "sites": [["Y", "3a", 0, 0, 0], ["Au", "3b", 0, 0, 0.5], ["O", "6c", 0, 0, 0.3883]], "relaxed_in": "r²SCAN", "starting_structure": "a calculated one from the Alexandria database"}, "ground_state": {"method": "r²SCAN", "program": "dft", "energy_above_hull_meV_per_atom": 60, "magnetic_order": "none"}, "notes_on_the_results": {"notes": ["The bands are r²SCAN's, corrected by a fit to HSE06's own levels at 60 k-points. Near the edges the fit misses a point that is left out of it by about 2 meV, on average.", "The bands have a gap of 3.33 eV, against a gap of 2.72 eV in r²SCAN with spin–orbit coupling.", "Within 0.3 eV of their top, the valence bands have maxima at the zone-boundary point k = (0.5, 0, 0.5) (3 valleys). Here k is in the reciprocal axes of the conventional cell. Valleys with a barrier of under 15 meV between them count as one.", "The values without an axis are for grains of all orientations side by side. It can conduct under 5% as well along c as it does at best, so the coefficient there is of little use.", "The highest power factor is sought among the dopings of 10¹⁷ to 10²¹ per cm³ that give the coefficient the carriers' own sign, and leave the Fermi level within 0.5 eV of the gap. At 300, 600 and 900 K it is still rising at one of those limits."]}, "run_times": {"this_property": ["r²SCAN+SOC single point with band energies, 4 runs (4 atoms, 196 k-points): from 7 s (bands at 31 k-points) to 15 s (bands at 66 k-points) on 4 vCPUs (Intel Xeon), summing to 42 s.", "r²SCAN+SOC single point with band energies, 2 runs (4 atoms, 196 k-points): 15 s (bands at 189 k-points) and 16 s (bands at 259 k-points) on 16 vCPUs (Intel Xeon).", "Gaussian-process model of a hybrid's correction to the bands, 3 runs: 1 s each on 4 vCPUs (Intel Xeon), summing to 3 s.", "HSE06+SOC single point with band energies, 2 runs (4 atoms, 81 k-points, light settings): 35 s (bands at 28 k-points) and 59 s (bands at 20 k-points) on 16 vCPUs (Intel Xeon).", "BoltzTraP2, band interpolation and Boltzmann transport (4 atoms, 3 bands, 472 irreducible k-points): 6 s on 4 vCPUs (Intel Xeon).", "BoltzTraP2, band interpolation and search for valleys (4 atoms, 3 bands, 472 irreducible k-points): 4 s on 4 vCPUs (Intel Xeon).", "Together these used 37 vCPU-minutes."]}}